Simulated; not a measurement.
{"formula": "LiCd2GaS4", "space_group": "I-42m", "property": "spin–orbit splittings at the band edges", "method": {"name": "r²SCAN with spin–orbit coupling", "program": "dft", "known_error": "In our tests on 11 semiconductors with no atom heavier than tellurium, r²SCAN's split-off energies were typically 5% under the measured ones (in Carrier and Wei, arXiv:cond-mat/0403409), while its gaps are usually too narrow, and its spin splittings have had only one test against measurement (Sakano et al., arXiv:1205.3005)."}, "notes": ["The bands, and so the gap, were made self-consistent with spin–orbit coupling, with no atom moved.", "The remaining notes are on the crystal's structure and ground state.", "The gap in r²SCAN is typically 20 to 30% too narrow, by our tests."], "structure": {"cell": {"a": 5.745, "c": 11.006}, "sites": [["Li", "2a", 0, 0, 0], ["Cd", "4d", 0, 0.5, 0.25], ["Ga", "2b", 0, 0, 0.5], ["S", "8i", 0.2366, 0.2366, 0.3874]], "relaxed_in": "r²SCAN", "starting_structure": "a calculated one, made by putting other elements into a structure from the Materials Project or the Crystallography Open Database and relaxing it with the learned potential PET-OMat"}, "values": {"r²SCAN_gap_without_the_coupling_eV": 2.5, "r²SCAN_gap_with_the_coupling_eV": 2.48, "valence_top_at": "Γ", "conduction_bottom_at": "Γ", "valence_split_off_energy_eV": 0.067, "valence_spin_splitting_meV": 0, "valence_spin_splitting_coefficient_α_eV_Å": "under 0.05", "conduction_spin_splitting_meV": 0, "conduction_spin_splitting_coefficient_α_eV_Å": "under 0.05"}, "ground_state": {"method": "r²SCAN", "program": "dft", "energy_above_hull_meV_per_atom": 6, "magnetic_order": "none"}, "notes_on_the_results": {"notes": ["Without the coupling, the valence edge at Γ has three levels within 95 meV. With it, the second pair of levels there lies 29 meV lower than the first, and the third 129 meV lower. That fits one threefold level which the crystal field has split, with a split-off energy of 67 meV, though the levels' orbitals weren't examined.", "Without the coupling, the conduction edge isn't a threefold level that lies clear of the other bands, so it gets no split-off energy.", "Spins at the valence edge: the band's two branches lie within 1 meV of each other. Near Γ they have no splitting that is linear in k, or one with a coefficient under 0.05 eV Å. The fit gives about 0.036, which is too small to be resolved here.", "Spins at the conduction edge: the band's two branches lie within 1 meV of each other. Near Γ they have no splitting that is linear in k, or one with a coefficient under 0.05 eV Å."]}, "run_times": {"this_property": ["r²SCAN+SOC single point with band energies (8 atoms, 75 k-points, with a search for the band edges over many further k-points): 59 s on 16 vCPUs (Intel Xeon)."]}}